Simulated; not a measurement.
{"formula": "Zr3Pd2ZnAl3", "space_group": "P-62m", "property": "electric field gradients and quadrupole couplings", "method": {"name": "r²SCAN", "program": "our DFT code", "known_error": "In our tests on 74 crystals, 83 quadrupole couplings of various elements lay typically 10% from the measured ones, and within 25% four times in five, though small ones can be far off."}, "notes": ["The gradients are for atoms at rest. Vzz is the tensor's principal value of largest size. A coupling is the size of eQVzz/h, for the isotope's tabulated quadrupole moment Q (Stone, IAEA, INDC(NDS)-0833, 2021).", "The gradient at Pd is what is left of large parts that cancel. In our repeats of gradients over 0.3 × 10²¹ V/m² that passed our other checks, our DFT code's and VASP's sizes differed by over a quarter at 3 of 36 sites of Pd and 12 of 55 of Pt."], "caution": "Some of these results are doubtful; see the notes after them.", "structure": {"cell": {"a": 7.348, "c": 3.388}, "sites": [["Zr", "3f", 0.3851, 0, 0], ["Pd", "2d", "1/3", "2/3", 0.5], ["Zn", "1a", 0, 0, 0], ["Al", "3g", 0.7283, 0, 0.5]], "relaxed_in": "r²SCAN", "starting_structure": "a calculated one from the Alexandria database"}, "values": {"sites": {"Zr": {"Vzz_1e21_V_per_m2": 5.13, "asymmetry": 0.56, "isotope": "91Zr", "quadrupole_coupling_size_MHz": 21.9, "highest_NQR_line_MHz": 6.21}, "Pd": {"Vzz_1e21_V_per_m2": 8.11, "asymmetry": 0.0, "isotope": "105Pd", "quadrupole_coupling_size_MHz": 129, "highest_NQR_line_MHz": 38.8}, "Zn": {"Vzz_1e21_V_per_m2": 4.87, "asymmetry": 0.0, "isotope": "67Zn", "quadrupole_coupling_size_MHz": 14.4, "highest_NQR_line_MHz": 4.31}, "Al": {"Vzz_1e21_V_per_m2": -2.02, "asymmetry": 0.76, "Vzz_axis": "at right angles to c", "isotope": "27Al", "quadrupole_coupling_size_MHz": 7.15, "highest_NQR_line_MHz": 1.97}}}, "ground_state": {"method": "r²SCAN", "program": "our DFT code", "energy_above_hull_meV_per_atom": 95, "magnetic_order": "none"}, "notes_on_the_results": {"notes": ["By Löwdin's projections, Al's p orbital along the axis of Vzz holds 0.94 electrons, and the two across it 0.84 each on average. These counts move charge from anions to cations, so they compare only between sites with like neighbours, and to about 0.03 electron. In our tests an imbalance of under 0.2 electron followed the gradient poorly.", "At Zr, Pd and Zn, a coarser mesh of k-points may change the gradient by up to a quarter, or by 0.04 × 10²¹ V/m² where it is small."]}, "run_times": {"this_property": ["Our DFT code, r²SCAN single point with electric field gradients (9 atoms, 2,904 k-points): 17 s on 16 vCPUs (AMD EPYC).", "Our DFT code, r²SCAN single point with electric field gradients (9 atoms, 1,539 k-points): 31 s on 4 vCPUs (AMD EPYC).", "Our DFT code, r²SCAN single point (9 atoms, 735 k-points): 21 s on 4 vCPUs (AMD EPYC).", "Together these used 8.0 vCPU-minutes."]}}